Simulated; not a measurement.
{"formula": "SrZnSbI", "space_group": "R-3m", "property": "band gap", "method": {"name": "HSE06, without phonons or spin–orbit coupling, but for the values that name the coupling", "program": "dft", "known_error": "In our tests on 27 semiconductors to which it gave under 1 eV, HSE06 missed the measured gap by 0.2 eV on average."}, "notes": ["The change that spin–orbit coupling makes to the gap is from HSE06 made self-consistent with it.", "In our tests on 16 gaps under 4 eV, HSE06 with the coupling was 0.2 eV narrower than measured on average, and it can be 1 eV narrower in an ionic crystal.", "Coordinates of k are in the reciprocal axes of the conventional cell."], "caution": "Some of these results are doubtful; see the notes after them.", "structure": {"cell": {"a": 4.534, "c": 44.695}, "sites": [["Sr", "6c", 0, 0, 0.0857], ["Zn", "6c", 0, 0, 0.3104], ["Sb", "6c", 0, 0, 0.3725], ["I", "6c", 0, 0, 0.2049]], "relaxed_in": "r²SCAN+rVV10", "starting_structure": "a calculated one from the Alexandria database"}, "values": {"band_gap_eV": 0.61, "gap_type": "direct", "valence_top_at": "Γ", "conduction_bottom_at": "Γ", "least_direct_gap_eV": 0.61, "band_gap_with_spin_orbit_eV": 0.38, "least_direct_gap_with_spin_orbit_eV": 0.38}, "ground_state": {"method": "r²SCAN+rVV10", "program": "dft", "energy_above_hull_meV_per_atom": 17, "band_gap_eV": 0.22, "band_gap_with_spin_orbit_eV": 0.0, "magnetic_order": "none"}, "notes_on_the_results": {"notes": ["The conduction bands are as low at the zone-boundary point k = (0, 0, 1.5), to within 0.01 eV.", "In so narrow a gap the coupling may have inverted the bands, which this calculation doesn't check."]}, "run_times": {"this_property": ["HSE06 single point with band energies, 6 runs (8 atoms): from 26 s (100 k-points, bands at 6 k-points) to 64 s (100 k-points, bands at 3 k-points) on 16 vCPUs, summing to 4.2 min.", "HSE06+SOC single point with band energies, 2 runs (8 atoms, 64 k-points): 2.8 min (bands at 1 k-point) and 4.6 min (bands at 3 k-points) on 32 vCPUs (Intel Xeon).", "Together these used 5.1 vCPU-hours."]}}